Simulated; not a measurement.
{"formula": "RbTiBr5", "space_group": "Imm2", "property": "relaxed structure and formation energy", "method": {"name": "r²SCAN+rVV10", "program": "dft"}, "notes": ["A learned potential took the relaxation's first steps, and DFT finished it. No distortion of lower symmetry was looked for, except any that an order of spins or orbitals brings, so the crystal may be unstable against one.", "The hull is built from a list of measured and predicted phases of these elements, in the same method. Most of those were relaxed by a learned potential and then loosely by DFT, which in a few left the potential's cell as it was.", "In our tests the cohesive energies of 22 transition metals missed by 0.4 eV per atom on average, and a compound carries its elements' errors in proportion.", "A label such as Br1 counts that element's sites, in the structure's order.", "The formation energy is relative to bcc Rb, ω-Ti (lower in r²SCAN+rVV10 than its usual form) and solid Br₂.", "Our list of phases has no other structure of this formula, so none was compared.", "The gap of a halide in r²SCAN+rVV10 is typically 25 to 35% too narrow, by our tests."], "structure": {"cell": {"a": 8.399, "b": 10.602, "c": 6.405}, "sites": [["Rb", "2a", 0, 0, 0], ["Ti", "2b", 0, 0.5, 0.0091], ["Br", "2b", 0, 0.5, 0.6405], ["Br", "4c", 0.2043, 0, 0.5166], ["Br", "4d", 0, 0.2984, 0.1847]], "relaxed_in": "r²SCAN+rVV10", "before_relaxation": {"source": "a calculated one from the Alexandria database", "space_group": "Imm2", "cell": {"a": 8.632, "b": 11, "c": 6.598}, "sites": [["Rb", "2a", 0, 0, 0], ["Ti", "2b", 0, 0.5, 0.0027], ["Br", "2b", 0, 0.5, 0.6431], ["Br", "4c", 0.2094, 0, 0.5148], ["Br", "4d", 0, 0.3035, 0.1714]]}}, "values": {"formation_energy_eV_per_atom": -1.457, "energy_above_hull_meV_per_atom": 120, "cohesive_energy_eV_per_atom": 3.34, "band_gap_eV": 1.99, "gap_is_direct": false, "least_direct_gap_eV": 2.05, "density_g_per_cm3": 3.1, "volume_Å3_per_atom": 40.74, "magnetic_order": "none", "dimensions_of_bonding": 3, "is_polar": true, "nearest_neighbours_Å": {"Ti–Br": 2.36, "Rb–Br": 3.38}, "neighbours": {"Rb": "8 Br (6 at 3.38 to 3.73 and 2 at 4.29 Å) [distorted RbBr₈ hexagonal bipyramid; 4 more Br at 5.13 Å]", "Ti": "5 Br (1 at 2.36, 2 at 2.42 and 2 at 2.48 Å) [TiBr₅ trigonal bipyramid]", "Br1": "1 Ti at 2.36 Å and 2 Rb at 4.29 Å", "Br2": "1 Ti at 2.48 Å and 2 Rb at 3.54 and 3.73 Å", "Br3": "1 Ti at 2.42 Å and 1 Rb at 3.38 Å"}, "lowest_mixture_of_other_formulas": [{"formula": "Rb2TiBr6", "space_group": "Fm-3m", "share_of_atoms": 0.643, "formation_energy_eV_per_atom": -1.71, "structure_is_by_analogy": true}, {"formula": "TiBr4", "space_group": "C2/c", "share_of_atoms": 0.357, "formation_energy_eV_per_atom": -1.336, "structure_is_by_analogy": true}], "energy_above_that_mixture_meV_per_atom": 120}, "notes_on_the_results": {"notes": ["The TiBr₄ in the mixture lies 3 meV per atom below a measured form, which is in space group Pa-3 (COD 1535632).", "No moments survive from a start with parallel spins.", "The band gap is indirect, from Γ to the zone-boundary point k = (0.5, 0.5, 0.5). The least direct gap lies at Γ. Here k is in the reciprocal axes of the conventional cell."], "on_the_method": {"known_error": "On compounds with a large volume per atom in our tests, it missed measured formation enthalpies by 0.06 eV per atom and volumes by 1.7% on average. Its competing phases and elements may have used any of our builds. Put on one zero, their energies agreed within 0.13 meV per atom in nine of ten, but about one magnetic run in fifty ended in another state."}}, "run_times": {"relaxation_and_ground_state": ["The learned potential PET-MAD, first guess at the structure, which DFT may not use (7 atoms): 14 s on 4 vCPUs (Intel Xeon).", "r²SCAN+rVV10 single point (7 atoms, 45 k-points, spin-polarised): 28 s on 4 vCPUs (Intel Xeon).", "r²SCAN+rVV10 relaxation (7 atoms, 45 k-points, 6 steps): 16 s on 4 vCPUs (Intel Xeon).", "r²SCAN+rVV10 relaxation (7 atoms, 144 k-points, 6 steps): 11 s on 16 vCPUs (Intel Xeon).", "r²SCAN+rVV10 single point with band energies, 2 runs (7 atoms, 45 k-points): 13 s (bands at 18 k-points) and 18 s (bands at 55 k-points) on 4 vCPUs (Intel Xeon).", "Together these used 8.9 vCPU-minutes."]}}